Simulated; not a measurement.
{"property": "binding energies and charge levels of a defect pair", "host": "β-Si₃N₄", "formula": "Si3N4", "space_group": "P6_3/m", "defect": "an interstitial H next to an interstitial H", "symbol": "H_i–H_i", "method": "The defects' values and the gaps are calculated by DFT, and not measured. The main ones are the hybrid HSE06's, with PBE0's and r²SCAN's beside them where those were obtained. The program is the DFT code, a plane-wave PAW code, at 420 eV, with one mean-value k-point in each supercell. In every functional the cell is held at r²SCAN's lattice, and the host's sites and the distances between them are r²SCAN's. At each charge r²SCAN relaxed many starts in the small cell (sites, bonds made or broken, spins and random moves), and the best of those in the main cell. HSE06 then relaxed the best few at the charges that might be stable, with further starts where a carrier might settle on one atom. PBE0, whose gap is wider, relaxed HSE06's lowest states again. Charged cells have Kumagai and Oba's correction (Phys. Rev. B 89, 195205), by our own code, with the static permittivity. Band edges are the perfect crystal's in the same functional, a hybrid's from a coarse mesh plus r²SCAN's change to a fine one, and they aren't shifted to the measured gap. As a check of the size, r²SCAN's lowest structures were relaxed again in the large cell. There is no spin–orbit coupling, dispersion term or vibrational energy. Each run's spin is collinear and fixed. Open shells with no net spin were tried only on dangling bonds in a covalent crystal, or where some moments had turned over by themselves. Holes on separate anions were mostly tried only with parallel spins, so their net spin is undecided.", "known_error": "Against 60 measured levels of pairs, most of them in Si and none a deep one in an oxide, this method's HSE06 missed by 0.09 eV on average and by at most 0.42, so close levels or spins may be in the wrong order, and 14 of the 60 came out metastable or at or beyond a band's edge. Against 18 measured binding energies HSE06 missed by 0.21 eV on average and by at most 0.74, nearly always binding too strongly. Other functionals' values weren't checked against measurements. Levels in wide-gap oxides and nitrides are probably less sure, since they move with the share of exact exchange. The large cell moved about 95% of r²SCAN's levels and bindings by 0.09 eV or less, though it tends to move a layered host's further. Searching 61 defects again, with three times the random moves, found a lower state in HSE06 for 5 of them, by 0.2 to 0.5 eV, and at 7 of 183 stable charges.", "definitions": "The two parts are nearest neighbours of their kinds of site, and an interstitial lies beside its partner or on an atom beside it. A binding energy is the separate parts' energy less the pair's, so it's positive where they attract. At a fixed charge the parts share it in the cheapest way that their counted states allow, which may leave a hole (h⁺) or an electron (e⁻) to the crystal. At a given Fermi level each has its own stable charge, and electrons come and go at that level. A neutral defect is the lowest of its neutral state and its charged ones with their carriers given to the crystal, at the band's edge or self-trapped. Each charge has the lowest sites, shape and spin that were found for it, so a level may join states on unlike sites. Levels are thermodynamic. Stable charges, structures and unlabelled values are HSE06's. A level at or just beyond an edge is of a localised state, and may lie inside the real gap, above all where HSE06's is too narrow. Another functional's values are for the same charges, from its own valence band, and may lie outside its own gap. They're left out where no such state was obtained in it, or its lowest isn't counted. A state isn't counted if a carrier has over 30% of its weight spread on the far half of the atoms, so shallow, hydrogen-like levels are missing, and such a donor or acceptor shows as charged across the gap. Nor is one in which the host breaks down at an extreme charge, by joining its anions with more holes than the parts bring or by further atoms leaving their sites, though most that have a milder charge's shape do count, as do most pairs with v_O at +2. Such states weren't searched in full. A state's energy is its cell's less the perfect cell's, with its electrons exchanged at the valence band's top and no reservoir for its atoms. Its nearest atoms are in Å from its middle. An atom's moment is the spin in its share of the cell, which can be a neighbour's dangling bond's. A small v is a vacancy.", "notes_with_values_in_HSE06_unless_they_name_another_method": [], "band_gap_eV": {"HSE06": 5.78, "PBE0": 6.54, "r2SCAN": 4.99}, "binding_energies": {"at_fixed_charge": [{"reaction": "H_i(+1) + H_i(+1) → H_i–H_i(+2)", "binding_eV": {"HSE06": -0.84, "PBE0": -0.84, "r2SCAN": -0.83, "r2SCAN_in_the_large_cell": -0.82}}, {"reaction": "H_i(-1) + H_i(+1) → H_i–H_i(0)", "binding_eV": {"HSE06": 3.03, "PBE0": 3.05, "r2SCAN": 3.19, "r2SCAN_in_the_large_cell": 3.21}}, {"reaction": "H_i(-1) + H_i(-1) → H_i–H_i(-2)", "binding_eV": {"HSE06": -0.37, "PBE0": -0.37, "r2SCAN": -0.36, "r2SCAN_in_the_large_cell": -0.38}}], "by_fermi_level_in_HSE06": [{"fermi_level": "the valence band's top", "reaction": "H_i(+1) + H_i(+1) → H_i–H_i(+2)", "binding_eV": {"HSE06": -0.84}}, {"fermi_level": "mid-gap", "reaction": "H_i(+1) + H_i(+1) + 2 e⁻ → H_i–H_i(0)", "binding_eV": {"HSE06": 2.15}}, {"fermi_level": "the conduction band's bottom", "reaction": "H_i(-1) + H_i(-1) → H_i–H_i(-2)", "binding_eV": {"HSE06": -0.37}}], "between_neutral_defects_in_HSE06": {"binding_eV": {"HSE06": 4.29}, "with_their_carriers_in_the_crystal": []}}, "stable_charges_in_HSE06": [2, 0, -2], "charge_transition_levels": [{"transition": "(+2/0)", "above_valence_band_eV": {"HSE06": 1.39, "PBE0": 1.77, "r2SCAN": 0.66, "r2SCAN_in_the_large_cell": 0.67}, "below_conduction_band_in_HSE06_eV": 4.38}, {"transition": "(0/-2)", "above_valence_band_eV": {"HSE06": 5.03, "PBE0": 5.42, "r2SCAN": 4.45, "r2SCAN_in_the_large_cell": 4.48}, "below_conduction_band_in_HSE06_eV": 0.75}], "levels_of_metastable_charges_between": [{"transition": "(+2/+1)", "above_valence_band_eV": {"HSE06": 3.84, "r2SCAN": 2.57}, "below_conduction_band_in_HSE06_eV": 1.94}, {"transition": "(-1/-2)", "above_valence_band_eV": {"HSE06": 4.18, "r2SCAN": 3.74}, "below_conduction_band_in_HSE06_eV": 1.59}], "parts_alone": {"H_i": {"stable_charges_in_HSE06": [1, -1], "charge_transition_levels": [{"transition": "(+1/-1)", "above_valence_band_eV": {"HSE06": 3.33, "PBE0": 3.71, "r2SCAN": 2.68, "r2SCAN_in_the_large_cell": 2.68}, "below_conduction_band_in_HSE06_eV": 2.45}], "levels_of_metastable_charges_between": [{"transition": "(+1/0)", "above_valence_band_eV": {"HSE06": 3.96, "r2SCAN": 3.14}, "below_conduction_band_in_HSE06_eV": 1.82}, {"transition": "(0/-1)", "above_valence_band_eV": {"HSE06": 2.7, "r2SCAN": 2.21}, "below_conduction_band_in_HSE06_eV": 3.08}]}}, "states": [{"method": "HSE06", "charge": 2, "stable_for_fermi_levels_eV": [0.0, 1.39], "net_spin_μB": 0, "structure": "One H lies between the sites, with 1 N at 1.10 Å. One H lies between the sites, with 1 N at 1.03 Å. Those two atoms are 2.94 Å apart.", "energy_eV": {"HSE06": -33.771}, "of_which_Kumagai_Oba_correction_eV": 0.904, "nearest_atoms": ["H 0.00 0.00 1.47", "H 0.00 0.00 -1.47", "N 0.00 0.00 -2.50", "N 0.00 0.00 0.37", "N 0.00 0.00 3.06", "Si -0.21 -1.83 -2.67", "Si 1.69 0.73 -2.67", "Si -1.48 1.09 -2.67", "Si 1.70 0.74 0.26", "Si -0.21 -1.84 0.26", "Si -1.49 1.10 0.26"], "next_state_found": {"method": "HSE06", "higher_by_eV": {"HSE06": 0.15}, "net_spin_μB": 0, "structure": "One H lies between the sites, with 1 N at 1.03 Å. One H lies between the sites, with 1 N at 1.07 Å. Those two atoms are 3.33 Å apart."}}, {"method": "HSE06", "charge": 1, "stable_for_fermi_levels_eV": null, "net_spin_μB": 1, "structure": "One H lies between the sites, with 1 N at 1.07 Å. One H lies between the sites, with 3 Si at 1.92 to 2.28 Å and 6 N at 1.98 to 2.30 Å. Those two atoms are 3.01 Å apart. Its largest moments, in μB, are 0.53 on H.", "energy_eV": {"HSE06": -29.936}, "of_which_Kumagai_Oba_correction_eV": 0.243}, {"method": "HSE06", "charge": 0, "stable_for_fermi_levels_eV": [1.39, 5.03], "net_spin_μB": 0, "structure": "One H lies between the sites, with 1 H at 0.74 Å, 6 N at 2.50 to 2.63 Å and 5 Si at 2.71 to 2.91 Å. One H lies between the sites, with 1 H at 0.74 Å, 6 N at 2.51 to 2.62 Å and 5 Si at 2.72 to 2.90 Å. Those two atoms are 0.74 Å apart.", "energy_eV": {"HSE06": -30.984}, "of_which_Kumagai_Oba_correction_eV": 0, "nearest_atoms": ["H 0.00 0.00 0.37", "H 0.00 0.00 -0.37"]}, {"method": "HSE06", "charge": -1, "stable_for_fermi_levels_eV": null, "net_spin_μB": 1, "structure": "One H lies between the sites, with 1 H at 0.74 Å, 6 N at 2.52 to 2.66 Å and 5 Si at 2.71 to 2.93 Å. One H lies between the sites, with 1 H at 0.74 Å, 6 N at 2.52 to 2.66 Å and 5 Si at 2.71 to 2.92 Å. Those two atoms are 0.74 Å apart. Its largest moments, in μB, are 0.24 on Si and 0.24 on Si.", "energy_eV": {"HSE06": -25.112}, "of_which_Kumagai_Oba_correction_eV": 0.17}, {"method": "HSE06", "charge": -2, "stable_for_fermi_levels_eV": [5.03, 5.78], "net_spin_μB": 0, "structure": "One H lies between the sites, with 2 Si at 1.61 Å. One H lies between the sites, with 2 Si at 1.60 Å. Those two atoms are 2.38 Å apart.", "energy_eV": {"HSE06": -20.931}, "of_which_Kumagai_Oba_correction_eV": 0.762, "nearest_atoms": ["H -0.02 -1.19 0.00", "H 0.02 1.19 0.00", "Si 0.83 0.74 1.30", "Si 0.83 0.74 -1.30", "Si -0.82 -1.69 1.30", "Si -0.82 -1.69 -1.30", "N 1.86 0.17 0.00", "N -1.84 -2.26 0.00", "N 0.80 2.49 1.49", "N 0.71 -2.53 -1.48", "N 0.80 2.49 -1.49", "N 0.71 -2.53 1.48", "N -0.74 0.02 -1.63", "N -0.74 0.02 1.63", "Si 0.71 3.36 0.00", "N -2.14 1.98 0.00", "Si 1.54 -2.89 0.00"], "next_state_found": {"method": "HSE06", "higher_by_eV": {"HSE06": 0.08}, "net_spin_μB": 0, "structure": "One H lies between the sites, with 2 Si at 1.59 to 1.61 Å. One H lies between the sites, with 2 Si at 1.58 to 1.61 Å. Those two atoms are 3.87 Å apart."}}, {"method": "HSE06", "charge": -3, "stable_for_fermi_levels_eV": null, "net_spin_μB": 1, "structure": "One H lies between the sites, with 2 Si at 1.61 to 1.62 Å. One H lies between the sites, with 2 Si at 1.59 to 1.61 Å. Those two atoms are 2.74 Å apart. Its largest moments, in μB, are 0.24 on Si and 0.22 on Si.", "energy_eV": {"HSE06": -14.464}, "of_which_Kumagai_Oba_correction_eV": 1.607}, {"method": "HSE06", "charge": -4, "stable_for_fermi_levels_eV": null, "net_spin_μB": 0, "structure": "One H lies between the sites, with 2 Si at 1.55 to 1.64 Å. One H lies between the sites, with 1 Si at 1.62 Å. Those two atoms are 4.14 Å apart. Of the host's other atoms, these have drawn together: Si–Si from 2.91 to 2.26 Å and N–Si from 3.11 to 1.86 Å.", "energy_eV": {"HSE06": -8.514}, "of_which_Kumagai_Oba_correction_eV": 2.983}], "search": {"charges_tried": [-4, -3, -2, -1, 0, 1, 2, 3, 4], "r2SCAN_relaxations_in_the_small_cell": 468, "r2SCAN_relaxations_in_the_main_cell": 43, "HSE06_relaxations": 15}, "host_crystal": {"lattice": "relaxed in r²SCAN", "primitive_cell_Å": ["0.0000 0.0000 -2.9056", "3.8027 -6.5865 0.0000", "-7.6055 0.0000 0.0000"], "atoms_Å": ["Si -4.0126 -3.9121 -2.1792", "Si 0.2099 -2.6744 -0.7264", "Si 1.3817 -5.4311 -0.7264", "Si -5.1844 -1.1554 -2.1792", "Si -2.2112 -1.5190 -2.1792", "Si -1.5916 -5.0676 -0.7264", "N -3.8027 -2.1955 -2.1792", "N 0.0000 -4.3910 -0.7264", "N -2.4278 -4.6168 -2.1792", "N -1.3750 -1.9697 -0.7264", "N -4.8211 -4.4109 -0.7264", "N 1.0184 -2.1756 -2.1792", "N 1.4094 -6.3806 -2.1792", "N -5.2121 -0.2059 -0.7264"], "static_permittivity_in_r2SCAN_xx_yy_zz": [7.7, 7.7, 7.7], "supercells": {"small": {"atoms": 84, "nearest_image_Å": 9.6}, "main": {"atoms": 168, "nearest_image_Å": 13.2, "matrix": [[0, 2, 1], [0, 1, -1], [-4, -1, 0]], "k_point": [0.105, -0.188, -0.292]}, "large": {"atoms": 336, "nearest_image_Å": 16.3}}}, "run_times": ["search of many r²SCAN relaxations, four at a time, in the small cell, 11 runs (85 to 86 atoms): 448 to 1,282 s each on 16 vCPUs (AMD EPYC).", "r²SCAN relaxation, in the main cell, 44 runs: 30 to 292 s each on 8 vCPUs (AMD EPYC, Intel Xeon).", "HSE06 band edges, in the primitive cell (14 atoms): 13 s on 32 vCPUs (AMD EPYC).", "r²SCAN band edges, in the primitive cell, 2 runs (14 atoms): 4 to 16 s each on 32 vCPUs (AMD EPYC).", "HSE06 relaxation, in the main cell, 16 runs: 5 to 13 s each on one H100.", "HSE06 relaxation, in the main cell, which ended unfinished: 23 s on one H100.", "r²SCAN relaxation, in the large cell: 35 s on 32 vCPUs (AMD EPYC).", "r²SCAN relaxation, in the large cell, 3 runs: 5 s each on one H100.", "PBE0 relaxation, in the main cell, 4 runs: 5 s each on one H100.", "PBE0 band edges, in the primitive cell (14 atoms): 11 s on 32 vCPUs (AMD EPYC)."]}